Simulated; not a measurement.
{"film": "amorphous Ga₂O₃", "defect": "one added H", "method": "Plane-wave PAW DFT in VASP 6.6.1, with the potentials In_d, Ga_d_GW, Zn, O and H, at 450 eV, in a periodic amorphous cell of about 72 metal atoms, made self-consistent at the one k-point (¼, ¼, ¼). Each run begins with a rough one in PBEsol, which in a charged cell gives a BRMIX warning, as it starts from neutral atoms. Every run is a single point at a structure that r²SCAN relaxed in our DFT code, in a cell that a learned potential had quenched. A defect's structure is a minimum from a search about one site. It needn't be the lowest there, nor its charge the stable one. The cell has one defect for about 100 O, and a uniform background cancels any charge. Its O are matched to the perfect film's by the least movement, which also names any vacant site, and a distance from the defect is from the nearest of that site and its H. r²SCAN and LAK are meta-GGAs, and HSE06 is a screened hybrid. A shift is a core electron's binding energy, as XPS sees it, less its element's mean in the perfect cell. An initial-state shift has no hole, and is that of the depth of r²SCAN's 1s level, for the metals too. A shift with the hole comes from the cost in total energy of taking an electron from one atom's O 1s, In 3d, Ga 2p or Zn 2p shell and out of the cell, while the valence electrons relax, without spin, and the atoms and the other core electrons are held. That cost less the 1s level's depth is set against its mean over eight O, or two atoms of that metal, drawn at random from the perfect cell, and the difference is added to the initial-state shift. A defect's cell is aligned with the perfect one on the levels of the half of the atoms that lie furthest from the defect. The atoms described are any hydroxyl's O, the nearest metal to any H on metal and, where electrons are trapped, the nearby metal or pair of metals whose spheres gain most s electrons in r²SCAN. Beside an H, those must also match the metals that hold the electrons in our DFT code. If that leaves no O or no metal, the most changed one is added, which is that within 4 Å whose 1s level the defect moves most, up or down. In, Ga and Zn count as bonded to O within 2.65, 2.35 and 2.5 Å, and to H within 2.45, 2.2 and 2.25, and H to O within 1.3.", "film's_making": "The film is modelled by 8 cubic, periodic and stoichiometric cells of 180 atoms, with no surface and no hydrogen of their own. A learned potential cooled each from a melt, at 10 K/ps from 1,900 to 700 K, at no pressure. r²SCAN relaxed the cells to zero pressure, though a cube keeps a shear stress of about 1 GPa, and aged them: it put a vacancy (neutral, and +2) or a proton at each O, or a hydride beside each metal atom, relaxed, undid that and relaxed again, and kept any form that was over 0.04 eV lower with no O–O or metal–metal bond. A wider search can still find lower ones. A sputtered or ALD film isn't made so, and its structure may differ.", "known_errors": "An initial-state shift can have the wrong sign beside a defect: in our first 450 or so defects, r²SCAN's hole added 0.4 to 1.0 eV at a hydroxyl, and took 0.3 to 1.0 eV from a metal with trapped electrons, 0.2 ± 0.1 from a hydride's metal and 0.1 ± 0.2 from an O beside a vacancy. Beside a charged defect that was alone, with no free carriers, the shifts would be roughly 0.2 eV higher for each positive charge and lower for each negative one, which can be 100% of them, and that isn't added. The few drawn atoms leave the zero of the shifts with a hole unsure by about 0.04 eV, or 8% of a shift of 0.5 eV. In five defects' cells, a cutoff of 600 eV or four k-points moved r²SCAN's shifts by at most 0.01 eV, or 2% of their mean size. Between gases, such shifts were within about 5% of those of PySCF with all electrons, though each metal had only two or three gases. No larger cell was tried, and no second code has repeated a film.", "lab_check": "Against hydroxyls' measured O 1s shifts in eight crystalline hydroxides and oxyhydroxides, r²SCAN's were 14% (0.16 eV) off on average, mostly too small, which passes our bar of 25%. LAK's and HSE06's were 12% off. In amorphous InGaZnO₄, ZnGa₂O₄ and ZnAl₂O₄, seven separations of O 1s from a metal's line, less the same in that metal's own oxide, were 92% (0.23 eV) off in r²SCAN, which misses that bar, though the sources themselves scatter by 0.1 to 0.3 eV. The shifts of metal–metal bonds in GaSe and InSe had the right sign and were 33% too small, but are too few for a test. No shift at a vacancy or a hydride was checked.", "series": "XPS shifts: added H atoms in amorphous Ga₂O₃", "cell": {"name": "cell 7, site 131", "atoms_with_no_defect": "Ga72 O108", "side_Å": 12.8, "film's_density_g/cm³": 5.26}, "charge": "−1", "hydrogen_is": "a hydroxyl", "atoms_within_4_Å_of_the_defect_or_described_below,_by_their_numbers_in_this_cell,_xyz_in_Å": "H 180: 0.00 0.00 0.00; O 163: -0.72 -0.64 -0.29; O 133: 1.22 0.71 0.41; O 150: 0.19 0.77 -2.31; Ga 0: 0.52 2.36 0.35; Ga 39: 2.42 -0.38 -0.40; Ga 19: -0.21 -2.56 -0.30; Ga 34: -1.03 -0.62 -2.31; O 131: 1.56 -2.00 -0.82; O 123: -1.31 2.40 0.68; Ga 2: -2.73 -0.82 -0.01; Ga 24: 1.03 -0.08 2.85; O 80: 1.48 -1.75 2.08; O 122: -1.93 -2.47 0.57; O 164: -0.70 -1.04 2.94; O 152: 0.04 1.58 2.81; O 126: -2.74 -0.04 -1.75; O 171: -3.03 0.50 1.28; O 159: -0.86 -2.48 -2.11; Ga 46: -1.83 1.59 2.39; O 114: 0.29 3.32 -1.23; Ga 3: -0.71 2.42 -2.57; O 77: 2.97 0.04 -2.09; Ga 23: -0.17 -2.81 2.63; O 95: 2.64 0.94 2.67; Ga 11: 1.81 1.09 -3.30; Ga 57: -3.06 2.95 -2.99", "about_this_form": ["Its H is bonded as at charge +1, and metals nearby trap the two further electrons. Except in Ga-rich films with no In, such forms nearly always lie over their site's form at +1 in HSE06, even with the Fermi level at the conduction edge.", "The film doesn't go back once this defect is undone, so its changes include a lasting rearrangement."], "atoms": [{"line": "O 1s of atom 163", "is": "a hydroxyl's O", "neighbours_(and_how_many_O_each_metal_has)": "Ga at 1.99 Å (5 O), Ga at 2.04 Å (5 O), Ga at 2.04 Å (5 O); H at 1.011 Å", "from_the_defect_Å": 1.01, "in_the_perfect_film": "Ga at 1.84 Å (4 O), Ga at 1.89 Å (4 O), Ga at 1.93 Å (4 O)", "moved_from_there_Å": 2.45, "initial-state_shift_in_r²SCAN_eV": -0.22, "of_which_the_change_from_the_perfect_film_eV": -0.55, "shift_with_the_hole_eV": {"r²SCAN": 0.18, "LAK": 0.24, "HSE06": 0.14}}, {"line": "Ga 2p of atom 3", "is": "a metal with a share of the trapped electrons", "neighbours": "O at 1.89, 1.90 and 1.90 Å; nearest metal Ga at 2.44 Å", "from_the_defect_Å": 3.6, "in_the_perfect_film": "O at 1.81, 1.84, 1.85 and 1.88 Å; nearest metal Ga at 2.85 Å", "moved_from_there_Å": 0.26, "s_electrons_gained_in_r²SCAN": 0.1, "initial-state_shift_in_r²SCAN_eV": 0.33, "of_which_the_change_from_the_perfect_film_eV": -0.16, "shift_with_the_hole_eV": {"r²SCAN": -0.06, "LAK": -0.08, "HSE06": -0.08}}, {"line": "Ga 2p of atom 57", "is": "a metal with a share of the trapped electrons", "neighbours": "O at 1.85, 1.89 and 1.97 Å; nearest metal Ga at 2.44 Å", "from_the_defect_Å": 5.19, "in_the_perfect_film": "O at 1.81, 1.83, 1.84 and 1.90 Å; nearest metal Ga at 2.94 Å", "moved_from_there_Å": 0.49, "s_electrons_gained_in_r²SCAN": 0.1, "initial-state_shift_in_r²SCAN_eV": 0.59, "of_which_the_change_from_the_perfect_film_eV": 0.17, "shift_with_the_hole_eV": {"r²SCAN": 0.24, "LAK": 0.22, "HSE06": 0.24}}], "other_atoms_within_4_Å": {"columns": "the atom (and its neighbours), its distance from the defect in Å, its initial-state shift in r²SCAN, and the change in that from the perfect film, in eV", "rows": ["O 133 (Ga2, was Ga3) 1.47 -0.24 -0.05", "O 150 (Ga3) 2.44 -0.04 -0.54", "Ga 0 (4 O) 2.44 0.02 0.07", "Ga 39 (4 O) 2.48 -0.31 -0.06", "Ga 19 (5 O) 2.59 0.05 -0.23", "Ga 34 (5 O, was 4 O) 2.60 -0.01 -0.40", "O 131 (Ga3) 2.66 -0.18 -0.23", "O 123 (Ga3) 2.82 0.25 0.47", "Ga 2 (5 O, was 4 O) 2.85 -0.19 -0.36", "Ga 24 (5 O, was 6 O) 3.03 -0.42 0.19", "O 80 (Ga3) 3.09 -0.60 0.14", "O 122 (Ga3) 3.19 -0.55 -0.92", "O 164 (Ga3) 3.19 -0.11 0.13", "O 152 (Ga3) 3.22 0.10 0.23", "O 126 (Ga3) 3.26 -0.20 -0.65", "O 171 (Ga3) 3.33 0.41 -0.01", "O 159 (Ga3) 3.36 -0.01 -0.21", "Ga 46 (5 O) 3.41 0.18 0.11", "O 114 (Ga3) 3.55 0.42 -0.07", "O 77 (Ga3) 3.63 -0.34 -0.14", "Ga 23 (5 O) 3.85 -0.23 0.18", "O 95 (Ga3) 3.87 -0.89 0.06", "Ga 11 (6 O) 3.92 -0.14 -0.24"]}, "initial-state_shifts_in_r²SCAN_of_the_cell's_107_O_other_than_a_hydroxyl's": {"mean_change_from_the_perfect_film_of_the_14_within_4_Å_eV": -0.13, "greatest_eV": {"here": 1.02, "at_the_same_sites_in_the_perfect_film": 0.9}, "number_over_+0.8_eV": {"here": 3, "at_the_same_sites_in_the_perfect_film": 2}}, "rough_addition_to_the_shifts_beside_the_defect_if_it_were_alone,_with_no_background_or_free_carriers,_as_a_point_charge_in_the_film's_calculated_static_permittivity_eV": -0.24, "mean_seconds_for_one_hole_on_16_vCPUs,_with_the_last_two_starting_from_r²SCAN's_orbitals": {"the start in PBEsol": 244, "r²SCAN": 291, "LAK": 275, "HSE06": 2221}, "run_times": ["r²SCAN ground state, with core levels and field gradients, in VASP, 2 runs (180 to 181 atoms): 1,113 to 1,147 s each on 16 vCPUs (AMD EPYC).", "single points with a core hole in r²SCAN, then LAK, then HSE06, in VASP, 3 runs (181 atoms): 2,732 to 3,439 s each on 16 vCPUs (Intel Xeon).", "LAK ground state, with core levels and field gradients, in VASP (181 atoms): 750 s on 16 vCPUs (AMD EPYC).", "HSE06 ground state, with core levels and field gradients, in VASP (181 atoms): 3,434 s on 16 vCPUs (Intel Xeon)."]}